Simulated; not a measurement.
{"material": "amorphous Sc₀.₉Al₀.₁O₁.₅ on Ge", "family": "amorphous insulators on silicon, germanium and other cubic channels", "design": {"channel": "Ge", "host": "Sc", "guest": "Al", "share": 0.1, "nitrogen": 0}, "what": "one periodic stack of amorphous Sc₀.₉Al₀.₁O₁.₅ and Ge(001), with two interfaces", "formula": "Al5Sc47Ge88O94", "method": "A stack is periodic, with two abrupt interfaces on Ge(001), and has no native oxide, interlayer, hydrogen or fixed charge. The insulator has just enough extra anions to take the electrons of the faces' cut bonds. The insulator was melted and quenched between the faces by the learned potential PET-MAD, with every mass set to 25 u, under restraints that keep the channel whole, its back bonds free of anions, the anions apart and the film unpolarised. Then r²SCAN relaxed it for up to about eight steps at one k-point, with the channel's inner planes held, and lined up the two sides by the potentials at their atoms. The insulator's edges are medians over 6 cells of the glass alone, which PET-MAD quenched and r²SCAN relaxed. They are from PBE0 with 1/ε∞ of exact exchange, in one snapshot of PET-MAD's zero-point and 300 K vibrations. The channel's edges are HSE06's at r²SCAN's lattice, with the valence edge raised as spin–orbit coupling raises r²SCAN's. The code is our DFT code, but for the channel's lattice and spin–orbit shift and the glass's ε∞, which are VASP's.", "check_against_measurements": {"summary": "This method failed its check, against internal photoemission from one group on 12 channels and photoemission from seven groups on silicon. Between channels, a change in the insulator's conduction edge over the channel's valence edge was 0.68 eV off (root mean square), where 0.5 was allowed and predicting no change gives 0.70. A change of insulator was 0.69 eV off for electrons, against 0.64, and 0.87 for holes, against 0.92. Without silica, both were about twice as far off as predicting no change. Against internal photoemission, the conduction edges of insulators other than silica lay 0.5 eV too low on silicon, on average, and 0.5 eV too high on germanium. Barriers for holes were 0.7 eV too high on average, and Al₂O₃'s and HfO₂'s on silicon 0.9 to 2.3 eV too high. Nine of the alloy channels weren't compared, SiGe among them. The channel's gap, which the barrier for electrons subtracts, is unchecked, as are the density, the permittivity and the bonds.", "properties": {}}, "caveats": ["The potential feels no long-range field, and it sets where the ions near the interface end up, and so the interface's dipole. Melting eight pairs again in r²SCAN moved their mean barriers by up to 0.7 eV, and the standard errors leave that out.", "A stack has a gap if r²SCAN gives it over 0.3 eV at its one k-point. The others are averaged in, and the mean is unsound if they are the majority.", "By our own rule, a cell is partly crystallised if its cations' strongest Bragg peak is over half a perfect crystal's. Glassy ones have 0.15 to 0.4 of it, and some lie between.", "The hybrid's gaps of these glasses can miss those of real films by about 2 eV either way. Silica's is 9.9 eV against a measured 8.9 (Afanas'ev and Stesmans, 2000)."], "this_stack": {"electron_barrier_ev": 3.312, "hole_barrier_ev": 2.03, "r2scan_gap_at_one_k_point_ev": 0.922}, "mean_of_all_stacks": {"electron_barrier_ev": 2.699, "hole_barrier_ev": 2.643, "percent_with_a_gap": 100.0}, "partly_crystallised": false, "strongest_bragg_peak_of_the_cations": 0.333, "mean_atom_of_the_channel_faces": {"bonds_to_insulator_anions": 2.0, "bonds_to_insulator_cations": 0.0, "bonds_along_the_face": 0.0, "share_with_under_four_bonds": 0.0}, "largest_force_left_ev_angstrom": 0.29, "quench_ps": 13.8, "structure_from_learned_potential": {"lattice_angstrom": [[11.361, 0.0, 0.0], [0.0, 11.361, 0.0], [0.0, 0.0, 31.379]], "sites_fractional": [["Ge", 0.9902, 0.9803, 0.4607], ["Ge", 0.2512, 0.2404, 0.4553], ["Ge", 0.9645, 0.4822, 0.4557], ["Ge", 0.2652, 0.7626, 0.4562], ["Ge", 0.4647, 0.972, 0.4484], ["Ge", 0.7738, 0.2547, 0.4494], ["Ge", 0.4861, 0.449, 0.4527], ["Ge", 0.7675, 0.7765, 0.4533], ["Ge", 0.1158, 0.3712, 0.4134], ["Ge", 0.3585, 0.1125, 0.4046], ["Ge", 0.1213, 0.8698, 0.4109], ["Ge", 0.3783, 0.6141, 0.4142], ["Ge", 0.6262, 0.3565, 0.4043], ["Ge", 0.8869, 0.113, 0.409], ["Ge", 0.6209, 0.8736, 0.408], ["Ge", 0.8666, 0.6248, 0.4083], ["Ge", 0.0005, 0.2478, 0.3637], ["Ge", 0.2377, 0.9903, 0.3611], ["Ge", 0.998, 0.7459, 0.3639], ["Ge", 0.2467, 0.4973, 0.3664], ["Ge", 0.4924, 0.2392, 0.3615], ["Ge", 0.7485, 0.0, 0.3635], ["Ge", 0.4979, 0.7421, 0.3645], ["Ge", 0.7448, 0.4973, 0.3625], ["Ge", 0.125, 0.125, 0.3168], ["Ge", 0.375, 0.375, 0.3168], ["Ge", 0.125, 0.625, 0.3168], ["Ge", 0.375, 0.875, 0.3168], ["Ge", 0.625, 0.125, 0.3168], ["Ge", 0.875, 0.375, 0.3168], ["Ge", 0.625, 0.625, 0.3168], ["Ge", 0.875, 0.875, 0.3168], ["Ge", 0.0, 0.0, 0.2715], ["Ge", 0.25, 0.25, 0.2715], ["Ge", 0.0, 0.5, 0.2715], ["Ge", 0.25, 0.75, 0.2715], ["Ge", 0.5, 0.0, 0.2715], ["Ge", 0.75, 0.25, 0.2715], ["Ge", 0.5, 0.5, 0.2715], ["Ge", 0.75, 0.75, 0.2715], ["Ge", 0.125, 0.375, 0.2263], ["Ge", 0.375, 0.125, 0.2263], ["Ge", 0.125, 0.875, 0.2263], ["Ge", 0.375, 0.625, 0.2263], ["Ge", 0.625, 0.375, 0.2263], ["Ge", 0.875, 0.125, 0.2263], ["Ge", 0.625, 0.875, 0.2263], ["Ge", 0.875, 0.625, 0.2263], ["Ge", 0.0, 0.25, 0.181], ["Ge", 0.25, 0.0, 0.181], ["Ge", 0.0, 0.75, 0.181], ["Ge", 0.25, 0.5, 0.181], ["Ge", 0.5, 0.25, 0.181], ["Ge", 0.75, 0.0, 0.181], ["Ge", 0.5, 0.75, 0.181], ["Ge", 0.75, 0.5, 0.181], ["Ge", 0.125, 0.125, 0.1358], ["Ge", 0.375, 0.375, 0.1358], ["Ge", 0.125, 0.625, 0.1358], ["Ge", 0.375, 0.875, 0.1358], ["Ge", 0.625, 0.125, 0.1358], ["Ge", 0.875, 0.375, 0.1358], ["Ge", 0.625, 0.625, 0.1358], ["Ge", 0.875, 0.875, 0.1358], ["Ge", 0.9979, 0.0049, 0.0893], ["Ge", 0.2446, 0.2599, 0.0913], ["Ge", 0.9927, 0.5107, 0.089], ["Ge", 0.247, 0.7588, 0.0863], ["Ge", 0.4972, 0.0043, 0.0903], ["Ge", 0.7445, 0.2576, 0.0881], ["Ge", 0.4951, 0.5104, 0.0892], ["Ge", 0.7502, 0.7535, 0.0907], ["Ge", 0.1263, 0.3949, 0.0463], ["Ge", 0.3763, 0.1406, 0.0475], ["Ge", 0.1236, 0.8924, 0.0392], ["Ge", 0.3817, 0.6432, 0.0407], ["Ge", 0.6284, 0.3983, 0.0428], ["Ge", 0.8757, 0.135, 0.0449], ["Ge", 0.6347, 0.888, 0.0476], ["Ge", 0.8802, 0.6471, 0.0415], ["Ge", 0.0072, 0.262, 0.0038], ["Ge", 0.2295, 0.0541, 0.9983], ["Ge", 0.9776, 0.7951, 0.9919], ["Ge", 0.2617, 0.5051, 0.9983], ["Ge", 0.4749, 0.2938, 0.0031], ["Ge", 0.7652, 0.9994, 0.9991], ["Ge", 0.5275, 0.7678, 0.9976], ["Ge", 0.7358, 0.5453, 0.9963], ["O", 0.3918, 0.994, 0.8337], ["Sc", 0.6852, 0.5298, 0.6171], ["Sc", 0.4109, 0.9202, 0.776], ["Sc", 0.7244, 0.031, 0.6128], ["O", 0.4792, 0.4917, 0.9199], ["O", 0.8807, 0.8717, 0.4735], ["O", 0.5212, 0.0638, 0.76], ["Sc", 0.3915, 0.2078, 0.7238], ["Sc", 0.1561, 0.0933, 0.5559], ["O", 0.9652, 0.7001, 0.5715], ["O", 0.5669, 0.4118, 0.5869], ["O", 0.0092, 0.1962, 0.7957], ["O", 0.1584, 0.3876, 0.659], ["O", 0.264, 0.8263, 0.6899], ["Sc", 0.1707, 0.4421, 0.87], ["Sc", 0.3792, 0.0132, 0.6154], ["Al", 0.8331, 0.4533, 0.6831], ["O", 0.9335, 0.341, 0.9657], ["O", 0.683, 0.0574, 0.9562], ["Al", 0.6294, 0.0942, 0.5236], ["Sc", 0.1729, 0.9821, 0.7139], ["O", 0.2527, 0.1949, 0.5099], ["Sc", 0.4841, 0.1427, 0.8307], ["O", 0.3674, 0.0436, 0.681], ["O", 0.7575, 0.9079, 0.7768], ["O", 0.458, 0.5633, 0.8112], ["Sc", 0.2218, 0.9399, 0.8468], ["O", 0.4109, 0.3588, 0.6467], ["Sc", 0.5992, 0.7935, 0.5562], ["Sc", 0.1879, 0.1924, 0.9154], ["O", 0.8032, 0.7689, 0.702], ["Sc", 0.7027, 0.0756, 0.7694], ["Sc", 0.8715, 0.7427, 0.629], ["Sc", 0.1809, 0.6981, 0.6612], ["O", 0.5948, 0.3998, 0.7836], ["Sc", 0.0673, 0.2344, 0.6774], ["Sc", 0.7318, 0.2285, 0.6879], ["O", 0.8667, 0.8986, 0.9754], ["O", 0.3641, 0.2155, 0.7888], ["O", 0.3739, 0.8657, 0.4776], ["O", 0.3465, 0.3738, 0.9894], ["O", 0.2139, 0.168, 0.7206], ["O", 0.8763, 0.5026, 0.7327], ["O", 0.4607, 0.8778, 0.5828], ["Sc", 0.6316, 0.575, 0.9073], ["O", 0.0885, 0.3466, 0.7378], ["O", 0.4994, 0.31, 0.8569], ["Sc", 0.0248, 0.7025, 0.8839], ["O", 0.2063, 0.7263, 0.5071], ["O", 0.5454, 0.6129, 0.7305], ["O", 0.8463, 0.5672, 0.6465], ["Sc", 0.405, 0.287, 0.5338], ["O", 0.0483, 0.0404, 0.5066], ["Sc", 0.4941, 0.0524, 0.9497], ["Sc", 0.4054, 0.3923, 0.8029], ["O", 0.2916, 0.3236, 0.9001], ["Al", 0.3744, 0.6903, 0.8248], ["O", 0.53, 0.5895, 0.6377], ["Sc", 0.8965, 0.9367, 0.6956], ["Sc", 0.7196, 0.0779, 0.8871], ["O", 0.024, 0.0613, 0.6871], ["O", 0.5158, 0.8516, 0.7209], ["Al", 0.4435, 0.3455, 0.9084], ["O", 0.7308, 0.0414, 0.699], ["O", 0.7124, 0.646, 0.7889], ["O", 0.3138, 0.413, 0.5637], ["Sc", 0.6728, 0.7715, 0.7447], ["O", 0.6786, 0.9083, 0.869], ["O", 0.8659, 0.3969, 0.8131], ["O", 0.234, 0.5619, 0.9478], ["O", 0.8622, 0.7161, 0.8642], ["O", 0.5232, 0.7017, 0.8911], ["O", 0.276, 0.5878, 0.8597], ["Sc", 0.4921, 0.4752, 0.6877], ["O", 0.5472, 0.423, 0.5033], ["O", 0.0068, 0.5267, 0.8753], ["O", 0.9916, 0.555, 0.5049], ["O", 0.3687, 0.1804, 0.5902], ["O", 0.1164, 0.1611, 0.978], ["O", 0.6809, 0.4164, 0.6733], ["Sc", 0.5377, 0.2429, 0.6216], ["O", 0.142, 0.0848, 0.869], ["O", 0.8996, 0.3099, 0.6833], ["O", 0.304, 0.0623, 0.9481], ["O", 0.4809, 0.8694, 0.9581], ["Sc", 0.3258, 0.7962, 0.5567], ["O", 0.3726, 0.3914, 0.7343], ["O", 0.2219, 0.3892, 0.8131], ["O", 0.5188, 0.0618, 0.4881], ["Sc", 0.425, 0.5422, 0.5901], ["O", 0.5253, 0.0631, 0.8914], ["Sc", 0.8316, 0.6281, 0.5395], ["O", 0.4633, 0.672, 0.5491], ["O", 0.8764, 0.0203, 0.8614], ["Sc", 0.3608, 0.6403, 0.9103], ["O", 0.5012, 0.2452, 0.9493], ["Sc", 0.8557, 0.575, 0.8208], ["Sc", 0.8938, 0.3947, 0.9068], ["Sc", 0.5052, 0.8696, 0.8705], ["Sc", 0.1729, 0.2414, 0.7803], ["O", 0.2416, 0.9532, 0.5758], ["Sc", 0.9492, 0.6645, 0.7216], ["Sc", 0.8178, 0.8684, 0.8373], ["O", 0.5545, 0.0416, 0.6295], ["O", 0.3703, 0.3434, 0.4667], ["Sc", 0.2602, 0.3154, 0.615], ["O", 0.7801, 0.4781, 0.5612], ["O", 0.1272, 0.1918, 0.6084], ["O", 0.056, 0.2971, 0.8911], ["O", 0.7204, 0.4894, 0.8628], ["O", 0.2257, 0.9492, 0.777], ["O", 0.6288, 0.6569, 0.9752], ["O", 0.7109, 0.7195, 0.5016], ["Sc", 0.7034, 0.3347, 0.8303], ["O", 0.7225, 0.2035, 0.6222], ["O", 0.3299, 0.584, 0.6825], ["Sc", 0.2086, 0.4634, 0.713], ["O", 0.8461, 0.9198, 0.6328], ["Sc", 0.543, 0.0166, 0.6931], ["O", 0.7217, 0.7014, 0.5877], ["O", 0.5648, 0.2097, 0.553], ["O", 0.7722, 0.5035, 0.9444], ["O", 0.7297, 0.199, 0.4998], ["O", 0.4965, 0.7995, 0.8099], ["O", 0.7742, 0.2275, 0.7521], ["Sc", 0.392, 0.7144, 0.7185], ["Sc", 0.1078, 0.6335, 0.5488], ["O", 0.3276, 0.799, 0.8705], ["O", 0.5504, 0.209, 0.6901], ["O", 0.1219, 0.6163, 0.7166], ["O", 0.0172, 0.7522, 0.6606], ["O", 0.0313, 0.866, 0.7346], ["O", 0.814, 0.2476, 0.882], ["O", 0.3022, 0.727, 0.7753], ["Sc", 0.6746, 0.3549, 0.5398], ["Al", 0.5887, 0.5542, 0.7815], ["Sc", 0.1202, 0.774, 0.7781], ["O", 0.6825, 0.9738, 0.5521], ["Sc", 0.9731, 0.1658, 0.8553], ["O", 0.2375, 0.6694, 0.5932], ["O", 0.0941, 0.8189, 0.8404], ["O", 0.6625, 0.1464, 0.827], ["Sc", 0.9195, 0.3313, 0.7592], ["O", 0.0342, 0.7463, 0.9444], ["O", 0.9755, 0.6703, 0.7852], ["O", 0.85, 0.3806, 0.4714]]}, "structure_after_r2scan": {"lattice_angstrom": [[11.361, 0.0, 0.0], [0.0, 11.361, 0.0], [0.0, 0.0, 31.379]], "sites_fractional": [["Ge", 0.9927, 0.9728, 0.4618], ["Ge", 0.2555, 0.243, 0.4521], ["Ge", 0.9607, 0.4782, 0.4537], ["Ge", 0.2692, 0.7637, 0.4549], ["Ge", 0.4606, 0.9806, 0.4477], ["Ge", 0.7731, 0.2517, 0.446], ["Ge", 0.4871, 0.449, 0.4564], ["Ge", 0.7679, 0.7735, 0.4524], ["Ge", 0.1171, 0.3721, 0.4129], ["Ge", 0.3577, 0.1154, 0.4017], ["Ge", 0.1234, 0.8681, 0.4106], ["Ge", 0.381, 0.6127, 0.4153], ["Ge", 0.6239, 0.3604, 0.4053], ["Ge", 0.8917, 0.11, 0.4093], ["Ge", 0.6221, 0.8789, 0.4095], ["Ge", 0.8664, 0.624, 0.4071], ["Ge", 0.0017, 0.2473, 0.3631], ["Ge", 0.237, 0.9892, 0.3598], ["Ge", 0.9987, 0.7459, 0.363], ["Ge", 0.2488, 0.4983, 0.3659], ["Ge", 0.494, 0.2421, 0.3607], ["Ge", 0.7501, 0.0009, 0.3632], ["Ge", 0.4999, 0.7443, 0.3651], ["Ge", 0.7444, 0.497, 0.3617], ["Ge", 0.125, 0.125, 0.3168], ["Ge", 0.375, 0.375, 0.3168], ["Ge", 0.125, 0.625, 0.3168], ["Ge", 0.375, 0.875, 0.3168], ["Ge", 0.625, 0.125, 0.3168], ["Ge", 0.875, 0.375, 0.3168], ["Ge", 0.625, 0.625, 0.3168], ["Ge", 0.875, 0.875, 0.3168], ["Ge", 0.0, 0.0, 0.2715], ["Ge", 0.25, 0.25, 0.2715], ["Ge", 0.0, 0.5, 0.2715], ["Ge", 0.25, 0.75, 0.2715], ["Ge", 0.5, 0.0, 0.2715], ["Ge", 0.75, 0.25, 0.2715], ["Ge", 0.5, 0.5, 0.2715], ["Ge", 0.75, 0.75, 0.2715], ["Ge", 0.125, 0.375, 0.2263], ["Ge", 0.375, 0.125, 0.2263], ["Ge", 0.125, 0.875, 0.2263], ["Ge", 0.375, 0.625, 0.2263], ["Ge", 0.625, 0.375, 0.2263], ["Ge", 0.875, 0.125, 0.2263], ["Ge", 0.625, 0.875, 0.2263], ["Ge", 0.875, 0.625, 0.2263], ["Ge", 0.0, 0.25, 0.181], ["Ge", 0.25, 0.0, 0.181], ["Ge", 0.0, 0.75, 0.181], ["Ge", 0.25, 0.5, 0.181], ["Ge", 0.5, 0.25, 0.181], ["Ge", 0.75, 0.0, 0.181], ["Ge", 0.5, 0.75, 0.181], ["Ge", 0.75, 0.5, 0.181], ["Ge", 0.125, 0.125, 0.1358], ["Ge", 0.375, 0.375, 0.1358], ["Ge", 0.125, 0.625, 0.1358], ["Ge", 0.375, 0.875, 0.1358], ["Ge", 0.625, 0.125, 0.1358], ["Ge", 0.875, 0.375, 0.1358], ["Ge", 0.625, 0.625, 0.1358], ["Ge", 0.875, 0.875, 0.1358], ["Ge", 0.9997, 0.0008, 0.0893], ["Ge", 0.2467, 0.2574, 0.091], ["Ge", 0.9961, 0.5057, 0.0891], ["Ge", 0.2485, 0.7557, 0.0878], ["Ge", 0.4999, 0.0003, 0.0906], ["Ge", 0.7477, 0.2529, 0.0887], ["Ge", 0.5, 0.5037, 0.0898], ["Ge", 0.7535, 0.7493, 0.0912], ["Ge", 0.1273, 0.3885, 0.0447], ["Ge", 0.377, 0.1335, 0.0475], ["Ge", 0.1237, 0.8831, 0.0393], ["Ge", 0.3853, 0.6387, 0.0442], ["Ge", 0.6288, 0.3861, 0.0422], ["Ge", 0.875, 0.1278, 0.0446], ["Ge", 0.6348, 0.8796, 0.048], ["Ge", 0.8786, 0.6369, 0.0414], ["Ge", 0.0086, 0.2513, 0.0035], ["Ge", 0.232, 0.0436, 0.9996], ["Ge", 0.9772, 0.7827, 0.9926], ["Ge", 0.2719, 0.5016, 0.0016], ["Ge", 0.4762, 0.2803, 0.0018], ["Ge", 0.7642, 0.9888, 0.9993], ["Ge", 0.5286, 0.7543, 0.9994], ["Ge", 0.7332, 0.5332, 0.9968], ["O", 0.3907, 0.9688, 0.8311], ["Sc", 0.6863, 0.5081, 0.6168], ["Sc", 0.4109, 0.8997, 0.7728], ["Sc", 0.7255, 0.0127, 0.6045], ["O", 0.483, 0.4659, 0.9156], ["O", 0.8832, 0.8633, 0.4735], ["O", 0.5397, 0.023, 0.7628], ["Sc", 0.3899, 0.196, 0.7113], ["Sc", 0.1693, 0.0759, 0.5563], ["O", 0.9494, 0.6914, 0.5703], ["O", 0.5824, 0.3822, 0.5879], ["O", 0.0199, 0.1694, 0.7923], ["O", 0.1635, 0.3645, 0.6562], ["O", 0.2563, 0.8087, 0.6884], ["Sc", 0.1685, 0.4123, 0.8666], ["Sc", 0.3857, 0.9905, 0.615], ["Al", 0.8283, 0.4273, 0.6825], ["O", 0.934, 0.3209, 0.9637], ["O", 0.6822, 0.0393, 0.9553], ["Al", 0.6253, 0.0829, 0.5194], ["Sc", 0.1641, 0.9581, 0.7127], ["O", 0.2452, 0.1808, 0.5039], ["Sc", 0.4854, 0.1154, 0.8255], ["O", 0.3814, 0.025, 0.6795], ["O", 0.7605, 0.8733, 0.7776], ["O", 0.453, 0.5364, 0.8092], ["Sc", 0.2218, 0.9137, 0.8443], ["O", 0.4128, 0.3014, 0.6514], ["Sc", 0.5947, 0.7761, 0.5527], ["Sc", 0.1837, 0.1697, 0.9152], ["O", 0.7942, 0.7449, 0.7013], ["Sc", 0.715, 0.0432, 0.7723], ["Sc", 0.8588, 0.7232, 0.6277], ["Sc", 0.1678, 0.6851, 0.6581], ["O", 0.5958, 0.3748, 0.7834], ["Sc", 0.0701, 0.2088, 0.6736], ["Sc", 0.7455, 0.1941, 0.6921], ["O", 0.8686, 0.8891, 0.9773], ["O", 0.3737, 0.1866, 0.7785], ["O", 0.3741, 0.8705, 0.4752], ["O", 0.3545, 0.3709, 0.9917], ["O", 0.2105, 0.1422, 0.7134], ["O", 0.8705, 0.4773, 0.7322], ["O", 0.4628, 0.852, 0.5855], ["Sc", 0.6366, 0.5488, 0.9048], ["O", 0.0959, 0.3257, 0.7358], ["O", 0.4771, 0.2769, 0.854], ["Sc", 0.0269, 0.6752, 0.8848], ["O", 0.2074, 0.726, 0.5052], ["O", 0.5374, 0.5853, 0.7274], ["O", 0.8445, 0.5468, 0.6479], ["Sc", 0.4042, 0.2383, 0.5315], ["O", 0.048, 0.0225, 0.5097], ["Sc", 0.4933, 0.0314, 0.947], ["Sc", 0.4057, 0.3622, 0.7987], ["O", 0.2825, 0.3086, 0.9043], ["Al", 0.366, 0.6619, 0.8209], ["O", 0.5167, 0.5575, 0.629], ["Sc", 0.8963, 0.9087, 0.6929], ["Sc", 0.7217, 0.0522, 0.8844], ["O", 0.0185, 0.0371, 0.6841], ["O", 0.5127, 0.8265, 0.7176], ["Al", 0.437, 0.3216, 0.9058], ["O", 0.7413, 0.0158, 0.7047], ["O", 0.7061, 0.6164, 0.788], ["O", 0.3327, 0.3794, 0.5629], ["Sc", 0.6663, 0.7482, 0.7456], ["O", 0.6834, 0.8822, 0.8658], ["O", 0.8804, 0.3739, 0.8127], ["O", 0.2507, 0.5684, 0.9526], ["O", 0.8635, 0.6856, 0.8646], ["O", 0.5311, 0.6814, 0.8919], ["O", 0.2702, 0.5597, 0.8585], ["Sc", 0.4772, 0.4609, 0.6829], ["O", 0.5457, 0.4363, 0.5089], ["O", 0.0089, 0.5008, 0.8764], ["O", 0.9862, 0.5501, 0.5031], ["O", 0.3489, 0.1435, 0.5813], ["O", 0.1186, 0.1482, 0.9796], ["O", 0.6778, 0.3891, 0.6701], ["Sc", 0.5663, 0.2254, 0.6251], ["O", 0.144, 0.0579, 0.8687], ["O", 0.9019, 0.2878, 0.6846], ["O", 0.3028, 0.0445, 0.9492], ["O", 0.4776, 0.8527, 0.9606], ["Sc", 0.3219, 0.777, 0.5585], ["O", 0.3669, 0.3769, 0.7306], ["O", 0.2273, 0.351, 0.8121], ["O", 0.4953, 0.077, 0.49], ["Sc", 0.4522, 0.5085, 0.5723], ["O", 0.5273, 0.0343, 0.889], ["Sc", 0.8239, 0.6122, 0.537], ["O", 0.4586, 0.6624, 0.5407], ["O", 0.878, 0.9965, 0.8563], ["Sc", 0.3673, 0.6144, 0.9071], ["O", 0.4949, 0.2256, 0.9485], ["Sc", 0.8534, 0.5508, 0.8195], ["Sc", 0.8913, 0.3701, 0.9035], ["Sc", 0.5104, 0.8418, 0.8654], ["Sc", 0.1819, 0.2123, 0.7747], ["O", 0.2428, 0.93, 0.5778], ["Sc", 0.9374, 0.6399, 0.7195], ["Sc", 0.8268, 0.8388, 0.836], ["O", 0.5622, 0.0282, 0.6275], ["O", 0.3803, 0.3341, 0.4681], ["Sc", 0.2661, 0.2904, 0.6135], ["O", 0.7823, 0.4601, 0.5606], ["O", 0.1285, 0.1708, 0.6086], ["O", 0.0537, 0.2703, 0.8892], ["O", 0.7306, 0.4548, 0.8633], ["O", 0.2227, 0.9251, 0.7755], ["O", 0.6229, 0.6394, 0.9772], ["O", 0.7092, 0.7091, 0.4994], ["Sc", 0.7174, 0.304, 0.8243], ["O", 0.7398, 0.1763, 0.625], ["O", 0.324, 0.567, 0.6791], ["Sc", 0.2038, 0.4471, 0.7097], ["O", 0.8241, 0.8962, 0.6312], ["Sc", 0.5549, 0.9928, 0.6931], ["O", 0.7109, 0.6775, 0.5856], ["O", 0.5741, 0.1889, 0.5554], ["O", 0.7696, 0.4864, 0.9456], ["O", 0.7218, 0.1901, 0.4952], ["O", 0.4932, 0.771, 0.8047], ["O", 0.7803, 0.2068, 0.7571], ["Sc", 0.3851, 0.6958, 0.7156], ["Sc", 0.0947, 0.641, 0.545], ["O", 0.332, 0.7693, 0.866], ["O", 0.5667, 0.178, 0.6932], ["O", 0.11, 0.5975, 0.7115], ["O", 0.0044, 0.7484, 0.6593], ["O", 0.0256, 0.8474, 0.7344], ["O", 0.8179, 0.2191, 0.8795], ["O", 0.2919, 0.6967, 0.772], ["Sc", 0.6779, 0.3402, 0.5373], ["Al", 0.5823, 0.5275, 0.7785], ["Sc", 0.1136, 0.7509, 0.7765], ["O", 0.6735, 0.955, 0.5439], ["Sc", 0.9788, 0.1398, 0.8518], ["O", 0.2148, 0.6613, 0.5908], ["O", 0.0916, 0.7922, 0.8398], ["O", 0.6635, 0.1253, 0.8271], ["Sc", 0.9292, 0.3089, 0.7577], ["O", 0.029, 0.7312, 0.9448], ["O", 0.967, 0.6503, 0.7831], ["O", 0.847, 0.376, 0.4704]]}, "definitions": "The barrier for holes is the channel's valence edge less the insulator's, and that for electrons is the insulator's conduction edge less the channel's. By our own rule, the glass's valence edge passes over one filled level for every 20 anions, which in oxides usually puts it 0.2 to 0.7 eV under the highest, and with nitrogen can put it further. Its conduction edge passes over up to as many empty levels that are spread over fewer than ten atoms.", "run_times": ["r²SCAN and HSE06 on the channel's crystal in our DFT code (8 atoms): 44 s on 16 vCPUs (Intel Xeon).", "melt, quench and vibrations of the glass with PET-MAD, 6 runs (105 atoms): 1,690 to 1,758 s each on 4 vCPUs (AMD EPYC).", "r²SCAN relaxation of the glass in our DFT code, 6 runs (105 atoms): 90 to 302 s each on 16 vCPUs (AMD EPYC, Intel Xeon).", "levels of the glass in our DFT code, once with HSE06 and twice with dielectric-dependent PBE0, 6 runs (105 atoms): 228 to 776 s each on 16 vCPUs (AMD EPYC, Intel Xeon).", "melt and quench of the insulator on the channel with PET-MAD, 10 runs (234 atoms): 548 to 1,696 s each on 16 vCPUs (AMD EPYC, Intel Xeon).", "r²SCAN relaxation of the stack in our DFT code, 10 runs (234 atoms): 271 to 875 s each on 16 vCPUs (AMD EPYC, Intel Xeon)."]}